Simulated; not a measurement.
{"formula": "CuMnHfSe4", "space_group": "Imma", "property": "lattice thermal conductivity", "of": {"temperature_K": 600}, "method": {"name": "the phonons' Boltzmann equation with three-phonon, four-phonon and isotope scattering but none by electrons or spins, and wave-like tunnelling between branches, on forces from r²SCAN", "program": "The DFT code, phono3py 4.13 and FourPhonon 1.3, with our own scripts for the force constants", "known_error": "In our tests near 300 K, some in PBEsol, crystals that were too anharmonic for this method or had imaginary modes came out at 0.3 to 4 times the measured value."}, "notes": ["The crystal is taken as perfectly ordered, and any mixing of its elements on one kind of site, as in a solid solution, would usually lower the conductivity, and greatly if their masses differ widely.", "An element's sites are numbered in the order in which the structure lists them.", "The supercells' electrons are smeared by 0.2 eV, which weakens any anomaly that comes from the Fermi surface.", "Wavevectors q are in the reciprocal axes of the conventional cell.", "The values leave out spin–orbit coupling.", "The remaining notes are on the crystal's structure and ground state.", "Without a U, r²SCAN can turn an insulating sulfide or selenide with moments into a metal, as r²SCAN did GaV₄S₈ in our tests, though most such metals had no gap in HSE06 either.", "r²SCAN can give a metal moments that are too large, or that the real one lacks, and can choose the wrong order."], "caution": "Some of these results are doubtful; see the notes after them.", "values": {"conductivity_W_per_m_K": null}, "structure": {"cell": {"a": 7.581, "b": 7.627, "c": 10.73}, "sites": [["Cu", "4e", 0, 0.25, 0.6181], ["Mn", "4a", 0, 0, 0], ["Hf", "4c", 0.25, 0.25, 0.25], ["Se", "8h", 0, 0.004, 0.2469], ["Se", "8i", 0.236, 0.25, 0.0023]], "relaxed_in": "r²SCAN", "starting_structure": "a calculated one, made by putting other elements into a structure from the Materials Project or the Crystallography Open Database and relaxing it with the learned potential PET-OMat"}, "ground_state": {"method": "r²SCAN", "program": "dft", "energy_above_hull_meV_per_atom": 22, "magnetic_order": "ferromagnetic"}, "notes_on_the_results": {"notes": ["The conductivity isn't settled, since in displacements as large as thermal motion's at 600 K the cubic forces are 32.2% of the harmonic ones, and we trust force constants of the lattice at rest only up to 30%. Its phonons' widths are on average 7.1% of their frequencies. The fitted force constants give no imaginary phonon.", "The solution itself came to 1.32 W/(m K), as a mean over directions. That and the figures below may be far off, and count as no values. In our tests, crystals that were too anharmonic mostly came out at 0.4 to 0.9 times their measured conductivities, but CuI at 4 times. The force constants were fitted to the forces in 100 randomly displaced supercells, without the long-range forces of Born charges, which need a gap.", "By direction, the solution came to 1.61 W/(m K) along a, 1.27 along b and 1.08 along c.", "The forces are those of the ferromagnetic state that was calculated, at 0 K. Heat that the spins carry is left out, and so is their scattering of phonons. That scattering would lower the lattice's part, above all where the spins are disordered. In r²SCAN the crystal has no gap, or one of under 0.1 eV. Heat that electrons carry, which is most of a good metal's, is left out, and so is their scattering of phonons. In our test, InAs, InSb and black phosphorus, whose calculated gaps are under 0.1 eV, came within 13% of their measured conductivities. Cu, TiC and θ-TaN came within 15% of the lattice's part in published calculations that have that scattering, but W was 4 times as high. Al was about 2 to 3.5 times as high as published even without it. TiN, HfN, TaC and NbC, which were checked for their high values, were 4 to 9 times as high as published lattice parts.", "The heat capacity is 1.85 MJ/(m³ K). In displacements as large as classical thermal motion's, the cubic forces are 32% of the harmonic ones. The strongest bonds set that figure, which says little of a loosely held atom. Over all the modes, most of which carry little heat, the phonons' widths are on average 7.1% of their frequencies. Four-phonon collisions make 19% of the scattering of those that carry the heat.", "Half of the heat is carried by phonons below 31 cm⁻¹, and nine tenths below 83, in a spectrum that reaches 235. Half is carried by free paths of over 27 nm, in modes that hold 0.44% of the heat capacity. Half is carried by phonons that are faster than 1.9 km/s, and half by those that live longer than 12 ps. These medians follow whichever modes still carry the heat, so more scattering can raise them.", "By frequency, in steps of 20 cm⁻¹ from zero, the shares of the heat are 22, 47, 15, 5, 5 and 2%, with 4% above 120. By branch, counted from the lowest at each wavevector, the first 6 carry 20, 37, 24, 2, 1 and 1%, and the other 36 together 15%.", "These are the 8 modes with the largest shares of the heat on this mesh of 630 wavevectors, each with its number of equivalent wavevectors, its frequency, speed and lifetime, and their joint share: branch 3 at q = (1/9, 0, 1/5), ×4, 31 cm⁻¹, 3.8 km/s, 20 ps, 3.4%; branch 2 at q = (0, 0, 1/5), ×2, 14 cm⁻¹, 2.1 km/s, 91 ps, 3.1%; branch 3 at q = (0, 1/7, 0), ×2, 25 cm⁻¹, 3.9 km/s, 27 ps, 3.1%; branch 3 at q = (1/9, 0, 0), ×2, 21 cm⁻¹, 4.2 km/s, 32 ps, 3.1%; branch 2 at q = (0, 1/7, 0), ×2, 14 cm⁻¹, 2.2 km/s, 79 ps, 2.9%; branch 3 at q = (1/9, 1/7, 1/5), ×8, 39 cm⁻¹, 3.4 km/s, 11 ps, 2.8%; branch 2 at q = (1/9, 1/7, 1/5), ×8, 22 cm⁻¹, 2.1 km/s, 27 ps, 2.8%; branch 3 at q = (0, 1/7, 1/5), ×4, 36 cm⁻¹, 3.9 km/s, 14 ps, 2.7%. The modes nearest Γ also stand for the longer waves that the mesh misses, so their shares, and those of the lowest frequencies, depend on the mesh. The four-phonon rates are sampled at random, so the lifetime and share of a mode that is scattered mostly that way can be far off.", "It would be 21% higher without four-phonon scattering, the same with one isotope of each element, and the same by relaxation times. Tunnelling between modes gives 16% of it, or 0.21 W/(m K), which is left out of the shares of the heat above. Our own correction for the longest sound waves, which phono3py's mesh samples poorly, gives 13% of the conductivity. In grains of 100 nm, whose walls scatter every phonon, it is 0.99 W/(m K), or 75% as much. That includes 0.21 W/(m K) of tunnelling, which was calculated again with the walls' scattering added to the modes' widths. Of the heat in those grains, tunnelling aside, half is carried below 36 cm⁻¹ and nine tenths below 97, and the lowest three branches carry 74%. With tunnelling, the conductivity within such a grain is 1.27 W/(m K) along a, 0.93 along b and 0.78 along c. Tunnelling isn't calculated again for the mean values without four-phonon scattering and with one isotope of each element, but is held at 0.21 W/(m K).", "By the fitted force constants, the lowest optical mode at Γ is 52 cm⁻¹, with 62% of its kinetic energy on Hf, 20% on Se (19% on Se2) and 18% on Cu; and the lowest mode of the waves that double the cell, at q = (0, 1/2, 1/2), is 30 cm⁻¹, moving the atoms mostly along a, with 57% of its kinetic energy on Hf and 37% on Se (30% on Se1). Under 40 cm⁻¹ the fit can be off by tens of cm⁻¹, and can hide a weak instability. A mode can be low because its atoms are heavy, so these shares needn't show which atom is held most loosely.", "At 600 K its phonons are strongly damped. Heat then also shifts their frequencies, which is left out, and can change the value by a third or more.", "A separate calculation of its harmonic spectrum, by frozen waves, found no imaginary mode at its own wavevectors."]}, "run_times": {"this_property": ["Drawing of randomly displaced supercells: 1 s on 4 vCPUs (Intel Xeon).", "r²SCAN single point, 104 runs (spin-polarised): from 38 s (42 atoms, 24 k-points) to 5.1 min (70 atoms, 30 k-points) on 16 vCPUs, summing to 3.2 h.", "phono3py and FourPhonon, phonon Boltzmann transport with three-phonon scattering and randomly sampled four-phonon processes, after a fit of force constants to given forces (14 atoms, 630 three-phonon q-points): 3.3 min on 16 vCPUs (AMD EPYC).", "Together these used 51 vCPU-hours."]}}